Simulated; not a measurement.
{"formula": "Al7BN8", "space_group": "Cm", "property": "second-order optical susceptibility", "method": {"name": "r²SCAN perturbation theory to third order, for the electrons at low frequency with the ions held", "program": "The DFT code for the response for the crystal's structure, with our own scripts for the figures over directions", "known_error": "In our tests on 17 crystals with gaps over 1.5 eV in r²SCAN, a main entry was typically 15% from the one measured with infrared light and at worst 3 times it, in NaNO₂, and small entries were far rougher."}, "notes": ["The response has local fields but no excitons, and keeps r²SCAN's own gap, which is about 4.4 eV on its k-mesh, though a mesh can miss the band edges.", "d is half of χ⁽²⁾, in Voigt's notation with x along a, y along b and z normal to both. Symmetry, and Kleinman's at low frequency, gives the entries that aren't listed, and all change sign in the inverted crystal.", "A powder's d is Kurtz and Perry's root mean square over orientations, which ignores phase matching. The largest d is a size, without its sign.", "Miller's ratio is the powder's d over the cube of the mean linear susceptibility.", "The remaining notes are on the crystal's structure and ground state.", "The gap in r²SCAN is typically 20 to 30% too narrow, by our tests."], "structure": {"cell": {"a": 9.765, "b": 6.091, "c": 7.182, "beta": 132.7}, "sites": [["Al", "2a", 0, 0, 0], ["Al", "2a", 0.0951, 0, 0.6771], ["Al", "2a", 0.5158, 0, 0.004], ["Al", "4b", 0.2637, 0.2519, 0.5113], ["Al", "4b", 0.3422, 0.2446, 0.1726], ["B", "2a", 0.5887, 0, 0.6741], ["N", "2a", 0.3235, 0, 0.0039], ["N", "2a", 0.4203, 0, 0.6709], ["N", "2a", 0.7938, 0, 0.9766], ["N", "2a", 0.9055, 0, 0.6749], ["N", "4b", 0.0727, 0.2707, 0.5221], ["N", "4b", 0.1504, 0.2458, 0.1743]], "relaxed_in": "r²SCAN", "starting_structure": "an ordered model of a disordered alloy, made by putting other elements into a structure from the Materials Project or the Crystallography Open Database and relaxing it with the learned potential PET-OMat"}, "values": {"powder_d_pm_per_V": 1.31, "largest_d_with_pump_and_harmonic_polarised_alike_pm_per_V": 3.04, "light_polarised_for_that_d": "along a", "d_pm_per_V": {"d11": 3.04, "d33": 0.52, "d12": -0.14, "d13": 0.12, "d32": -0.09, "d31": 0.05}, "refractive_indices_for_light_polarised": {"at θ = 0° from z and φ = 0° from x": 2.078, "along b": 2.084, "along a": 2.114}, "miller_ratio_pm_per_V": 0.034}, "ground_state": {"method": "r²SCAN", "program": "dft", "energy_above_hull_meV_per_atom": 136, "magnetic_order": "none"}, "notes_on_the_results": {"notes": ["The structure was relaxed with older ones."]}, "run_times": {"this_property": ["r²SCAN DFPT Raman tensors and χ⁽²⁾ with their ground state (16 atoms, 3×3×3 k-mesh, further k-points of its own for the field's response): 2.3 min on 16 vCPUs (Intel Xeon)."]}}